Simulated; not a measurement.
{"material": "amorphous SiO₂/largely crystalline HfO₂ with an oxide layer of 75% Ho and 25% U", "family": "dipole layers between amorphous silica and largely crystalline hafnia", "design": {"dopant": "U", "codopant": "Ho", "share": 75}, "added_cations_1e14_per_cm2": {"Ho": 5.44, "U": 1.81}, "method": "Learned potentials made this structure. NEP89 quenched the two films, and PET-MAD relaxed them, and then, with every mass set to 25 u, melted the middle of the stack at 5000 K, held it at 3200 K for 4.5 ps, cooled it to 1400 K in 9 ps and then to 100 K, and relaxed it. r²SCAN in our DFT code at 500 eV (PAW, Γ point, dipole correction) then relaxed it for up to 12 steps, towards 0.12 eV/Å. Atoms tagged 0 stayed where the potentials put them, and those tagged 2 moved as one body. The undoped stacks' and crystalline oxides' values were calculated beforehand in our DFT code, with the same PAW files. A threshold shift is the vacuum step of a blank, which is the same stack with a layer of HfO₂, less this stack's. The learned potential is poor for open 4f shells, so it melted Y in place of Ho, and only the DFT relaxation tells the two apart. There Ho is trivalent, with its 4f electrons held in the core, so their levels are left out of the gap.", "check_against_measurements": "This method missed its check: for six elements, differences between mean shifts were 0.32 V off, where 0.25 was allowed and predicting no change gives 0.44. That supports a large change's direction, and not its size. The other quantities are unchecked. No measured shift was compared for Ho. No measured shift was compared for U.", "limits": "There is no silicon channel, gate metal or fixed charge, and the layer was put at the interface by hand. The potentials have no explicit long-range electrostatics. PET-MAD's energies favour large dipoles more than r²SCAN's do, so it probably exaggerates differences between layers. The slab's free faces can set its gap. The melt's height is fixed by an assumed volume for each oxide, which the added thickness mostly repeats.", "note": "This is one small glass. Its step scatters from glass to glass by 0.6 to 1.2 V, depending on the layer, so only the mean of many is a prediction. A state's shares are as our DFT code divides it among the atoms, and another division would give other shares.", "caution": "Some of these results are doubtful; see the notes after them.", "zero_of_the_shifts": "The blank only adds HfO₂ to HfO₂, which should shift nothing, yet its vacuum step lies 0.26 ± 0.05 V from that of the stack with no layer, for an unknown cause. So the zero of these shifts is unsure by about that much, and those from the blank were mostly more negative than the measured ones. This layer's mean shift is negative from the blank and positive from the stack with no layer, so the calculation doesn't show which way it moves a threshold.", "threshold_shift_of_all_cells_V": {"mean": -0.225, "standard_error": 0.073, "cells": 126, "mean_from_the_stack_with_no_layer": 0.042}, "r2SCAN": {"vacuum_step_hafnia_less_silica_eV": -1.363, "slab_gap_eV": 1.303, "highest_filled_state_shares": {"Si": 0.03, "O": 0.95, "Hf": 0.0, "Ho": 0.02, "U": 0.0}, "lowest_empty_state_shares": {"Si": 0.0, "O": 0.11, "Hf": 0.0, "Ho": 0.0, "U": 0.89}, "threshold_shift_V": 0.115, "largest_force_left_eV_per_angstrom": 0.53, "dopants": {"Ho": {"effective_coordination_number": 4.7, "oxygen_bond_angstrom": 2.211, "share_of_its_oxygens_on_Si": 0.75, "share_of_its_oxygens_on_Hf": 0.32}, "U": {"effective_coordination_number": 5.04, "oxygen_bond_angstrom": 2.071, "share_of_its_oxygens_on_Si": 0.64, "share_of_its_oxygens_on_Hf": 0.0}}, "Si_O_Si_bridges": 36, "oxygens_on_one_Si": 24, "O_O_bonds": 0}, "structure_from_the_learned_potentials": {"cell_angstrom": [10.5, 10.5, 30.0], "elements": "Si O O O O O O Si O Si O O Si O Si Si O O O O O O O Si O Si Si Si O Si O O Si O Si O O O Si Si O O O O O O Si Si O O O O O O Si Si O O O O O Si Si O O O O Si O Si O Si Hf O O Hf O O Hf Hf Hf O O Hf O O Hf O O O O O O Hf Hf O O Hf O O O O O O O O Hf O O Hf O O Hf Hf O O Hf O O O O O O Hf O Hf O O O Hf O O O Hf Hf Hf Hf O O O O O Hf Hf Ho O O U O Ho Ho O O O O U Ho O O O O O O Ho O O Ho", "tags": "11101010101011101001100101010110001111101001011000011100110100110100000121111222111222112121221211121112111222122122121122212111121221212121222211111111111111111111111", "positions_angstrom": [[7.312, 2.015, 17.134], [1.281, 8.362, 10.031], [0.028, 6.928, 14.223], [4.388, 4.452, 6.358], [6.259, 7.656, 15.963], [7.135, 4.186, 6.291], [0.491, 10.13, 15.096], [8.097, 5.47, 6.667], [2.961, 0.684, 14.378], [2.338, 1.19, 6.102], [6.376, 0.856, 10.038], [5.652, 2.505, 7.736], [8.585, 7.589, 10.612], [7.465, 6.438, 10.301], [0.104, 2.937, 14.228], [0.326, 8.301, 8.728], [9.887, 7.065, 11.454], [5.387, 7.601, 8.336], [7.51, 8.94, 7.269], [7.112, 1.092, 12.736], [8.113, 6.1, 14.83], [2.685, 3.723, 8.07], [7.8, 0.941, 7.86], [0.735, 1.995, 11.381], [9.202, 10.196, 5.714], [3.426, 0.78, 11.02], [0.176, 9.542, 6.045], [3.275, 5.67, 16.194], [9.549, 5.746, 5.966], [0.701, 8.091, 11.56], [10.313, 4.445, 14.794], [5.148, 8.707, 6.074], [6.307, 1.23, 8.507], [0.181, 9.492, 7.659], [2.074, 10.106, 15.166], [2.378, 5.936, 14.832], [9.274, 8.228, 9.294], [2.436, 8.51, 14.814], [7.36, 5.086, 9.393], [5.132, 10.328, 6.33], [9.632, 1.585, 11.408], [1.743, 5.409, 6.13], [5.978, 4.854, 8.572], [0.833, 2.952, 12.731], [0.517, 6.892, 7.937], [3.49, 1.732, 9.688], [1.667, 7.181, 14.097], [0.481, 6.482, 6.363], [0.49, 7.967, 5.578], [2.345, 2.781, 5.645], [3.814, 0.568, 5.785], [7.691, 8.751, 11.34], [1.847, 7.367, 12.49], [1.86, 0.835, 11.511], [2.765, 4.144, 6.5], [6.256, 7.944, 7.005], [7.589, 3.804, 10.379], [8.35, 8.858, 14.754], [8.501, 5.274, 8.242], [3.983, 9.798, 10.842], [6.557, 0.323, 5.667], [7.849, 10.387, 6.598], [7.786, 7.57, 15.59], [0.112, 9.401, 12.234], [1.267, 0.123, 5.473], [1.058, 2.653, 9.9], [5.297, 0.058, 7.956], [2.272, 2.344, 8.816], [1.971, 1.234, 7.686], [5.749, 4.013, 7.182], [7.004, 6.656, 6.387], [9.522, 5.624, 14.036], [9.949, 2.163, 24.092], [1.848, 9.091, 18.937], [7.081, 3.847, 20.725], [0.414, 5.71, 20.421], [9.342, 2.204, 19.041], [3.551, 3.912, 24.518], [2.108, 7.41, 22.997], [4.699, 5.66, 24.085], [3.066, 3.961, 19.153], [4.382, 9.122, 18.59], [4.557, 7.446, 20.587], [9.947, 5.662, 24.1], [5.949, 5.661, 22.5], [5.991, 0.41, 24.466], [0.423, 2.188, 20.377], [9.846, 3.971, 20.672], [8.799, 7.413, 24.527], [7.06, 5.748, 18.878], [8.802, 0.419, 24.527], [1.866, 0.427, 20.792], [8.8, 3.911, 24.522], [4.697, 9.157, 24.09], [0.481, 9.168, 20.414], [0.698, 9.155, 22.515], [4.139, 2.157, 18.655], [8.411, 4.07, 19.154], [3.173, 7.08, 17.05], [0.742, 3.914, 24.465], [7.085, 7.411, 20.832], [7.128, 9.167, 18.937], [9.56, 5.676, 18.834], [3.226, 9.159, 22.703], [9.788, 7.484, 20.54], [9.658, 9.331, 18.744], [3.073, 7.334, 19.167], [8.478, 2.163, 22.703], [0.742, 0.412, 24.465], [7.364, 7.412, 22.993], [4.512, 0.359, 20.485], [3.55, 7.41, 24.517], [9.949, 9.161, 24.102], [5.705, 5.657, 20.375], [8.477, 9.164, 22.716], [3.223, 5.66, 22.702], [8.373, 0.391, 19.324], [0.705, 2.161, 22.509], [1.852, 3.836, 20.819], [7.041, 0.452, 20.874], [0.697, 5.665, 22.513], [3.229, 2.159, 22.708], [5.991, 3.917, 24.465], [5.571, 2.117, 20.352], [3.551, 0.408, 24.521], [5.703, 9.126, 20.353], [1.689, 2.074, 18.734], [6.782, 1.849, 18.701], [4.78, 5.46, 15.729], [7.365, 0.413, 22.999], [1.823, 7.429, 20.887], [8.476, 5.663, 22.712], [5.99, 7.407, 24.461], [8.345, 7.406, 19.072], [7.362, 3.913, 22.993], [3.004, 0.349, 19.063], [4.697, 2.16, 24.098], [9.84, 0.394, 20.734], [5.951, 2.167, 22.515], [4.3, 5.604, 18.925], [0.741, 7.412, 24.475], [5.952, 9.156, 22.508], [2.113, 3.91, 22.992], [2.114, 0.409, 22.994], [6.437, 4.333, 15.403], [1.797, 5.693, 19.018], [4.326, 1.594, 12.126], [5.136, 1.348, 13.961], [8.301, 0.729, 17.106], [8.737, 10.044, 12.861], [2.757, 2.274, 16.244], [8.672, 7.612, 16.968], [2.812, 4.325, 17.011], [6.549, 3.536, 13.373], [4.555, 3.837, 20.616], [8.052, 2.905, 12.219], [5.75, 9.156, 9.9], [9.139, 2.227, 13.967], [5.41, 10.1, 14.695], [0.906, 2.267, 15.408], [4.268, 2.934, 14.703], [6.246, 2.035, 15.941], [7.847, 3.566, 17.129], [4.514, 8.722, 16.38], [2.746, 10.44, 16.711], [8.947, 4.834, 12.722], [9.583, 9.605, 16.523]]}, "structure_after_r2SCAN": {"cell_angstrom": [10.5, 10.5, 30.0], "elements": "Si O O O O O O Si O Si O O Si O Si Si O O O O O O O Si O Si Si Si O Si O O Si O Si O O O Si Si O O O O O O Si Si O O O O O O Si Si O O O O O Si Si O O O O Si O Si O Si Hf O O Hf O O Hf Hf Hf O O Hf O O Hf O O O O O O Hf Hf O O Hf O O O O O O O O Hf O O Hf O O Hf Hf O O Hf O O O O O O Hf O Hf O O O Hf O O O Hf Hf Hf Hf O O O O O Hf Hf Ho O O U O Ho Ho O O O O U Ho O O O O O O Ho O O Ho", "tags": "11101010101011101001100101010110001111101001011000011100110100110100000121111222111222112121221211121112111222122122121122212111121221212121222211111111111111111111111", "positions_angstrom": [[7.233, 1.34, 16.807], [1.272, 8.282, 10.034], [0.066, 6.15, 14.017], [4.388, 4.452, 6.358], [6.053, 6.915, 15.54], [7.135, 4.186, 6.291], [0.356, 9.387, 14.951], [8.097, 5.47, 6.667], [2.812, -0.119, 14.033], [2.338, 1.19, 6.102], [6.443, 0.965, 10.067], [5.652, 2.505, 7.736], [8.585, 7.489, 10.573], [7.448, 6.342, 10.314], [-0.106, 2.254, 14.043], [0.326, 8.301, 8.728], [9.86, 6.853, 11.363], [5.387, 7.601, 8.336], [7.51, 8.94, 7.269], [6.889, 0.538, 12.611], [8.052, 5.496, 14.533], [2.685, 3.723, 8.07], [7.8, 0.941, 7.86], [0.624, 1.723, 11.177], [9.202, 10.196, 5.714], [3.358, 0.671, 10.907], [0.176, 9.542, 6.045], [3.236, 4.906, 15.965], [9.549, 5.746, 5.966], [0.691, 7.844, 11.52], [10.051, 3.718, 14.688], [5.148, 8.707, 6.074], [6.307, 1.23, 8.507], [0.181, 9.492, 7.659], [1.937, 9.395, 14.947], [2.506, 5.25, 14.5], [9.268, 8.2, 9.289], [2.364, 7.802, 14.695], [7.366, 5.022, 9.374], [5.132, 10.328, 6.33], [9.506, 1.337, 11.048], [1.743, 5.409, 6.13], [5.978, 4.854, 8.572], [0.745, 2.451, 12.635], [0.517, 6.892, 7.937], [3.509, 1.71, 9.654], [1.679, 6.494, 13.881], [0.481, 6.482, 6.363], [0.49, 7.967, 5.578], [2.345, 2.781, 5.645], [3.814, 0.568, 5.785], [7.707, 8.653, 11.312], [1.821, 6.955, 12.322], [1.742, 0.536, 11.157], [2.765, 4.144, 6.5], [6.256, 7.944, 7.005], [7.571, 3.65, 10.224], [8.228, 8.243, 14.567], [8.501, 5.274, 8.242], [4.1, 9.752, 10.808], [6.557, 0.323, 5.667], [7.849, 10.387, 6.598], [7.599, 6.926, 15.293], [0.12, 9.111, 12.286], [1.267, 0.123, 5.473], [1.027, 2.604, 9.851], [5.297, 0.058, 7.956], [2.272, 2.344, 8.816], [1.971, 1.234, 7.686], [5.749, 4.013, 7.182], [7.004, 6.656, 6.387], [9.463, 4.936, 13.819], [9.727, 1.451, 23.808], [1.638, 8.382, 18.627], [6.873, 3.12, 20.433], [0.207, 5.021, 20.145], [9.137, 1.492, 18.786], [3.329, 3.2, 24.235], [1.886, 6.698, 22.713], [4.477, 4.948, 23.801], [2.872, 3.275, 18.91], [4.187, 8.407, 18.33], [4.353, 6.743, 20.315], [9.725, 4.95, 23.817], [5.727, 4.949, 22.216], [5.769, -0.302, 24.182], [0.217, 1.472, 20.095], [9.65, 3.272, 20.392], [8.577, 6.701, 24.244], [6.863, 5.034, 18.608], [8.58, -0.293, 24.243], [1.654, -0.288, 20.506], [8.578, 3.199, 24.238], [4.476, 8.446, 23.807], [0.282, 8.455, 20.14], [0.476, 8.444, 22.232], [3.931, 1.463, 18.388], [8.232, 3.379, 18.891], [3.103, 6.333, 16.785], [0.52, 3.202, 24.181], [6.876, 6.705, 20.548], [6.912, 8.465, 18.648], [9.368, 4.996, 18.558], [3.004, 8.447, 22.419], [9.575, 6.78, 20.297], [9.438, 8.596, 18.516], [2.88, 6.63, 18.898], [8.256, 1.452, 22.419], [0.52, -0.3, 24.182], [7.142, 6.7, 22.71], [4.315, -0.343, 20.206], [3.328, 6.698, 24.234], [9.727, 8.45, 23.819], [5.505, 4.94, 20.102], [8.255, 8.452, 22.432], [3.001, 4.949, 22.418], [8.164, -0.311, 19.052], [0.483, 1.449, 22.226], [1.643, 3.112, 20.537], [6.829, -0.235, 20.577], [0.475, 4.953, 22.23], [3.007, 1.447, 22.425], [5.77, 3.205, 24.182], [5.381, 1.421, 20.037], [3.329, -0.304, 24.238], [5.497, 8.421, 20.077], [1.479, 1.338, 18.431], [6.581, 1.141, 18.33], [4.769, 4.534, 15.739], [7.143, -0.298, 22.715], [1.617, 6.739, 20.604], [8.254, 4.952, 22.429], [5.768, 6.695, 24.178], [8.137, 6.695, 18.827], [7.14, 3.202, 22.71], [2.818, -0.37, 18.815], [4.475, 1.449, 23.814], [9.626, -0.319, 20.459], [5.729, 1.455, 22.231], [4.095, 4.894, 18.681], [0.519, 6.701, 24.191], [5.73, 8.445, 22.225], [1.891, 3.198, 22.709], [1.892, -0.302, 22.711], [6.538, 3.749, 15.152], [1.602, 5.003, 18.756], [4.099, 1.498, 12.129], [4.917, 0.677, 13.794], [8.179, 0.014, 16.81], [8.767, 9.73, 13.022], [2.48, 1.579, 16.168], [8.416, 6.919, 16.712], [2.544, 3.65, 16.765], [6.429, 3.079, 13.027], [4.352, 3.121, 20.357], [7.776, 2.323, 11.834], [5.849, 9.092, 9.883], [9.016, 1.456, 13.645], [5.27, 9.543, 14.72], [0.709, 1.526, 15.177], [4.011, 2.121, 14.72], [6.342, 1.476, 15.474], [7.8, 2.883, 16.874], [4.372, 8.022, 16.16], [2.644, 9.767, 16.447], [8.922, 4.141, 12.502], [9.45, 8.856, 16.362]]}, "notes_on_the_results": {"known_limit": "Where our DFT code holds a lanthanide's 4f shell in the core, it uses pslibrary's PAW files with an added f projector. That projector was set by agreement with VASP, so a repeat in VASP isn't wholly independent. "}, "run_times": ["melt and quench of 2 cells with the learned potential PET-MAD, 64 runs (167 atoms): 2,405 to 5,706 s each on 4 vCPUs (AMD EPYC, Intel Xeon).", "r²SCAN relaxation in our DFT code, 128 runs (167 atoms): 357 to 2,439 s each on 16 vCPUs (AMD EPYC, Intel Xeon).", "HSE06 single point in our DFT code, 4 runs (167 atoms): 671 to 1,507 s each on 16 vCPUs (AMD EPYC, Intel Xeon)."]}